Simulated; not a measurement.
{"formula": "KAgHfSe2S", "space_group": "P2_1/m", "property": "spin–orbit splittings at the band edges", "method": {"name": "r²SCAN with spin–orbit coupling", "program": "dft", "known_error": "In our tests on 11 semiconductors with no atom heavier than tellurium, r²SCAN's split-off energies were typically 5% under the measured ones (in Carrier and Wei, arXiv:cond-mat/0403409), while its gaps are usually too narrow, and its spin splittings have had only one test against measurement (Sakano et al., arXiv:1205.3005)."}, "notes": ["The bands, and so the gap, were made self-consistent with spin–orbit coupling, with no atom moved.", "The crystal has an inversion, which with time reversal keeps every level twofold, so no band's spins are split.", "Coordinates of k are in the reciprocal axes of the conventional cell.", "The remaining notes are on the crystal's structure and ground state.", "r²SCAN+rVV10 puts Cu's and Ag's filled d levels too high, so such a compound's gap is typically 0.6 to 1.1 eV too narrow, and can close."], "structure": {"cell": {"a": 7.963, "b": 3.909, "c": 9.939, "beta": 109.3}, "sites": [["K", "2e", 0.2291, 0.25, 0.188], ["Ag", "2e", 0.4302, 0.25, 0.897], ["Hf", "2e", 0.8071, 0.25, 0.337], ["Se", "2e", 0.4121, 0.25, 0.6337], ["Se", "2e", 0.9452, 0.25, 0.6302], ["S", "2e", 0.7704, 0.25, 0.0769]], "relaxed_in": "r²SCAN+rVV10", "starting_structure": "a calculated one from the Open Quantum Materials Database"}, "values": {"r²SCAN_gap_without_the_coupling_eV": 1.22, "r²SCAN_gap_with_the_coupling_eV": 1.18, "valence_top_at": "Γ", "conduction_bottom_at": "zone-boundary point k = (0, 0, 0.5)", "valence_spin_splitting_meV": 0, "valence_spin_splitting_coefficient_α_eV_Å": 0, "conduction_spin_splitting_meV": 0, "conduction_spin_splitting_coefficient_α_eV_Å": 0}, "ground_state": {"method": "r²SCAN+rVV10", "program": "dft", "energy_above_hull_meV_per_atom": 30, "magnetic_order": "none"}, "notes_on_the_results": {"notes": ["Without the coupling, neither edge is a threefold level that lies clear of the other bands, so no split-off energy is given."]}, "run_times": {"this_property": ["r²SCAN single point, 2 runs (12 atoms): 12 s (36 k-points) and 26 s (140 k-points) on 4 vCPUs (Intel Xeon).", "r²SCAN single point with band energies (12 atoms, 36 k-points, bands at 78 k-points): 12 s on 16 vCPUs (Intel Xeon).", "r²SCAN single point with band energies (12 atoms, 36 k-points, bands at 35 k-points): 19 s on 4 vCPUs (Intel Xeon).", "r²SCAN+SOC single point with band energies (12 atoms, 36 k-points, with a search for the band edges over many further k-points): 24 s on 16 vCPUs (Intel Xeon).", "Together these used 13 vCPU-minutes."]}}